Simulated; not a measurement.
{"formula": "Pd2AuGa4", "space_group": "C2/m", "property": "orbital make-up of the electronic states", "method": {"name": "r²SCAN, with Löwdin's projections of the states", "program": "our DFT code", "known_error": "In our tests on 61 crystals, our DFT code and VASP agreed within 0.05 eV on a centre and 1 point on a share nine times in ten, but another choice of orbitals often changes a share by 10 to 60% of itself, and typically moves a centre by 0.1 eV, or by 0.3 for an early metal's d and 0.7 for a metal's p."}, "notes": ["Our DFT code projects the states on free atoms' orbitals, made orthogonal by Löwdin's method, and our own script averages over energy, so counts and shares are approximate.", "A shell's centre is the mean energy of the middle 80% of its filled states, over all its element's atoms, and its marks are the means around their 10% and 90% points. Its count includes its share of the bonds, so a formally empty shell has one too.", "Energies are from the Fermi level, and states are counted down to −12 eV, or −17 for Ga 4s and Ga 4p. A shell may have gaps between its marks, so its centre is a mean and needn't be a level. Weight in a distant band can pull a mark far out, and the centre too.", "Densities of states are of both spins, and are converged to about 5%, except beside narrow peaks and in dips. Those at the Fermi level are averaged over about 0.1 eV, so beside a steep edge they take in its tail.", "The rest of the states lies in shells that aren't named, such as most elements' outer s, or in no orbital, as between the atoms. Most metals' empty p shells aren't projected on, so their neighbours' counts and shares take in part of that weight.", "These states are calculated without spin–orbit coupling, which would split Au 5d."], "values": {"filled_shells": {"Pd 4d": {"electrons_per_atom": 9.2, "centre_eV": -3.73, "lower_mark_eV": -5.6, "upper_mark_eV": -2.3}, "Au 5d": {"electrons_per_atom": 9.5, "centre_eV": -5.15, "lower_mark_eV": -6.5, "upper_mark_eV": -3.4}, "Ga 4s": {"electrons_per_atom": 1.2, "centre_eV": -6.43, "lower_mark_eV": -9.3, "upper_mark_eV": -1.4}, "Ga 4p": {"electrons_per_atom": 2.0, "centre_eV": -3.68, "lower_mark_eV": -8.0, "upper_mark_eV": -0.6}}, "states_at_the_fermi_level_per_eV_per_atom": 0.32, "mean_states_per_eV_per_atom_in_ranges_from_the_fermi_level": {"−1.5 to 0 eV": 0.34, "−0.3 to 0 eV": 0.31, "0 to 0.3 eV": 0.31, "0 to 1.5 eV": 0.31}, "shares_at_the_fermi_level_percent": {"Ga 4p": 61, "Pd 4d": 15, "Ga 4s": 14, "Au 5d": 3, "the rest": 7}, "states_at_the_fermi_level_per_eV_per_atom_of_its_element": {"Pd 4d": 0.17, "Au 5d": 0.072, "Ga 4s": 0.077, "Ga 4p": 0.35}}, "structure": {"cell": {"a": 7.268, "b": 3.583, "c": 9.557, "beta": 103.63}, "sites": [["Pd", "4i", 0.0935, 0, 0.2964], ["Au", "2a", 0, 0, 0], ["Ga", "4i", 0.1781, 0, 0.5792], ["Ga", "4i", 0.3572, 0, 0.156]], "relaxed_in": "r²SCAN", "starting_structure": "a calculated one from the Alexandria database"}, "ground_state": {"method": "r²SCAN", "program": "our DFT code", "energy_above_hull_meV_per_atom": 71, "magnetic_order": "none"}, "notes_on_the_results": {"notes": ["Within 1.5 eV of the Fermi level the density of states, per eV and atom and averaged over about 0.1 eV, is highest (0.39) at the lower end of that range. Within 1.5 eV of the Fermi level it is lowest (0.28) at the upper end of that range."]}, "run_times": {"this_property": ["Our DFT code, r²SCAN single point with density of states (7 atoms, 484 k-points, 3,087-point k-mesh for the density of states): 36 s on 16 vCPUs (Intel Xeon)."]}}